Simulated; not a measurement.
{"formula": "Fe3Rh", "space_group": "P4/mmm", "property": "plasma frequency and Fermi velocity", "method": {"name": "r²SCAN", "program": "The DFT code and BoltzTraP2 26.3.1", "known_error": "In our tests on 28 metals, its plasma frequencies missed the measured ones by 13% in the median and were mostly too high, most of all in the magnets Fe and FeSn, at 1.7 and 2.6 times the measured."}, "notes": ["BoltzTraP2 interpolated the bands from 354 irreducible k-points. The sums over the Fermi surface are at 300 K, without spin–orbit coupling. The plasma frequency is Drude's, unscreened. All electrons are taken to have one mean free path λ, which isn't calculated. Correlations that make electrons heavier are left out.", "These are the figures of the magnetic order that is given, and can change much with that order.", "The remaining notes are on the crystal's structure and ground state.", "r²SCAN can give a metal moments that are too large, or that the real one lacks, and can choose the wrong order."], "caution": "The crystal's structure or ground state is in some doubt; see the notes after the results.", "values": {"plasma_frequency_eV": 5.3, "rms_fermi_velocity_1e5_m_per_s": 6.64, "resistivity_times_mean_free_path_1e-16_ohm_m2": 14.1, "lowest_plasma_frequency_eV": 5.17, "highest_plasma_frequency_eV": 5.36, "resistivity_times_mean_free_path_along_best_axis_1e-16_ohm_m2": 13.5, "resistivity_times_mean_free_path_along_worst_axis_1e-16_ohm_m2": 15.5, "spin_polarisation_of_current_percent": 58}, "structure": {"cell": {"a": 2.921, "c": 5.891}, "sites": [["Fe", "1a", 0, 0, 0], ["Fe", "2h", 0.5, 0.5, 0.2404], ["Rh", "1b", 0, 0, 0.5]], "relaxed_in": "r²SCAN", "starting_structure": "a calculated one from the Alexandria database"}, "ground_state": {"method": "r²SCAN", "program": "dft", "energy_above_hull_meV_per_atom": 0, "magnetic_order": "ferromagnetic"}, "notes_on_the_results": {"notes": ["The plasma frequency is 5.36 eV in the ab plane and 5.17 along c, with a root mean square of 5.30.", "The resistivity times λ is 13.5 × 10⁻¹⁶ Ω m² in the ab plane and 15.5 along c, with a harmonic mean of 14.1.", "The mean plasma frequency is 4.71 eV for the majority spin and 2.42 eV for the minority spin, which add in squares. In these sums the two spins have 0.10 and 0.21 states per eV and atom, with root-mean-square velocities of 10.4 and 3.69 × 10⁵ m/s. With one relaxation time, the current's spin polarisation is 58%, in favour of the majority spin.", "The remaining notes are on the crystal's structure and ground state.", "The ground state leaves out spin–orbit coupling, which is strong on Rh, and can change or remove the moments, and with them the order and any gap."]}, "run_times": {"this_property": ["r²SCAN single point with band energies (4 atoms, 4,096 k-points, bands at 147 k-points, spin-polarised): 25 s on 4 vCPUs (AMD EPYC).", "r²SCAN single point with band energies, 2 runs (4 atoms, 4,096 k-points, spin-polarised): 12 s (bands at 354 k-points) and 13 s (bands at 320 k-points) on 16 vCPUs (AMD EPYC).", "BoltzTraP2, band interpolation and Boltzmann transport, 2 runs (4 atoms): 21 s (11 bands, 147 irreducible k-points) and 24 s (9 bands, 354 irreducible k-points) on 4 vCPUs (Intel Xeon).", "Together these used 11 vCPU-minutes."]}}